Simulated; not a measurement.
{"formula": "TiTaB4", "space_group": "Immm", "property": "Bader charges", "method": {"name": "r²SCAN, with Bader's analysis of the density", "program": "our DFT code", "known_error": "In our tests on over 100 crystals, our DFT code's and VASP's mean charges of an element differed by 0.01 e in the median, and by about 0.3 e at most, in perchlorates, where our DFT code's match a calculation with all the electrons."}, "notes": ["A Bader charge is not an oxidation state: in a salt it's usually smaller, and in an alloy it also counts how the atoms share the space.", "Our own script averages the atoms' charges, and gives any maximum of the density on a bond between two like atoms of a non-metal or metalloid to those atoms.", "Electrons between the atoms, as in an electride, count as an atom's unless the density has a maximum there.", "The values leave out spin–orbit coupling."], "structure": {"cell": {"a": 3.061, "b": 5.303, "c": 6.515}, "sites": [["Ti", "2a", 0, 0, 0], ["Ta", "2c", 0.5, 0.5, 0], ["B", "8l", 0, 0.3335, 0.2523]], "relaxed_in": "r²SCAN", "starting_structure": "a calculated one from the Alexandria database"}, "values": {"mean_charges_e": {"Ti": 1.5, "Ta": 1.55, "B": -0.76}, "mean_basin_volumes_Å3": {"Ti": 8.3, "Ta": 11.3, "B": 8.3}}, "ground_state": {"method": "r²SCAN", "program": "our DFT code", "energy_above_hull_meV_per_atom": 4, "magnetic_order": "none"}, "run_times": {"this_property": ["Our DFT code, r²SCAN single point with Bader charges (6 atoms, 1,728 k-points): 16 s on 4 vCPUs (AMD EPYC)."]}}